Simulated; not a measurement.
{"material": "amorphous Si₅₆B₂₀La₁₄Y₁₀ oxide", "family": "silicate glasses and oxynitrides", "design": {"base": "Si", "second": "Y", "second_percent": 10, "third": "B", "third_percent": 20, "fourth": "La", "fourth_percent": 14, "nitrogen": 0}, "nominal_atomic_percent": {"B": 7.19, "La": 5.04, "O": 64.03, "Si": 20.14, "Y": 3.6}, "method": "One cell of this glass, which learned potentials quenched from the melt and DFT then relaxed. One cell's values scatter about the glass's. Springs kept the hot anions from pairing. So fast a quench leaves more disorder than a real glass has, and the composition may really crystallise or unmix. VASP then calculated the cells in r²SCAN+rVV10 at one k-point, without spin. A cell counts as relaxed if no force is over 0.15 eV/Å. A learned potential proposes how the ions follow a strain or a field, and directions in which it slides are pinned. That can leave one cell's modulus a fifth too high. The moduli are Voigt's averages, an upper bound. Neighbours are counted within 1.32 times the cation's usual distance to its three nearest anions, and their means are over the cations. The mean bond length averages each kind of bond's median. The formation energy is from the elements' crystals and molecules, whose runs had their own cutoff and k-meshes, with no correction. The electrons' responses are plain r²SCAN's. The spectrum is of independent electrons on a finer mesh, with the empty bands raised by HSE06's shift. Tauc's line is fitted where α is 30,000 to 200,000 per cm, and no gap is given where it ends well below the cells' lowest transitions. The index is at 633 nm, from ε∞ in a finite field, with that spectrum's dispersion.", "check_against_measurements": {"summary": "Against measurements on dense films and bulk glasses of oxides and oxynitrides, this method's mean error, and its root-mean-square error in a change, were: density 1% low and 5% (45 cases); Young's modulus 18% low and 21% (29 cases); index 1% high and 3% (34 cases); dielectric constant κ 3% low and 37% (76 cases); Tauc gap 13% low and 23% (31 cases, and 1 with no value). Over amorphous materials of all sorts, they were 1% high and 2% for 50 bond lengths, and 1% high and 13% for 53 coordination numbers. No formation energy or thermal conductivity was compared.", "properties": {"density": {"bar": "met", "least_change_taken_as_resolved": "12%"}, "Young's modulus": {"bar": "missed, with an error in a change of 21% (23% among films), against a bar of 11% and 64% for predicting no change", "least_change_taken_as_resolved": "26%"}, "refractive index": {"bar": "missed, with an error in a change of 4.1% among films, against a bar of 3.5% and 19% for predicting no change", "least_change_taken_as_resolved": "7%"}, "dielectric constant κ": {"bar": "missed, with an error in a change of 37% (45% among films), against a bar of 15% and 90% for predicting no change", "least_change_taken_as_resolved": "57%"}, "Tauc gap": {"bar": "missed, with an error in a change of 23%, against a bar of 9% and 39% for predicting no change", "least_change_taken_as_resolved": "26%"}, "mean bond length": {"bar": "missed, with an error in a change of 2.7% among films, against a bar of 2% and 22% for predicting no change", "least_change_taken_as_resolved": "4%"}, "mean coordination number": {"bar": "missed, with an error in a change of 13% (15% among films), against a bar of 10% and 69% for predicting no change", "least_change_taken_as_resolved": "17%"}}}, "atoms_in_the_cell": {"B": 7, "La": 6, "O": 66, "Si": 21, "Y": 3}, "density_g_per_cm3": 3.265, "youngs_modulus_gpa": 68.217, "mean_coordination": 4.541, "mean_bond_length_angstrom": 1.902, "formation_energy_ev_per_atom": -3.112, "bulk_modulus_gpa": 54.999, "shear_modulus_gpa": 26.374, "failures": [], "structure_from_the_learned_potential": {"cubic_cell_side_angstrom": 11.277, "positions_angstrom": {"B": [[0.725, 1.307, 4.282], [6.884, 0.77, 9.576], [0.949, 3.532, 0.203], [5.563, 3.698, 3.71], [10.424, 7.629, 5.149], [5.663, 4.881, 8.044], [2.348, 9.294, 3.626]], "La": [[2.886, 3.389, 5.908], [4.08, 10.808, 8.85], [8.687, 7.91, 8.507], [8.796, 10.543, 3.364], [9.764, 1.181, 0.137], [2.25, 9.416, 0.539]], "O": [[2.329, 9.065, 9.421], [0.494, 10.541, 6.862], [1.251, 7.113, 0.385], [9.593, 7.062, 4.152], [5.178, 7.291, 2.369], [8.632, 1.369, 2.305], [9.937, 8.607, 2.031], [10.423, 9.083, 5.049], [0.766, 1.872, 2.957], [1.03, 2.917, 8.106], [4.312, 10.089, 11.023], [9.9, 6.035, 1.669], [2.197, 8.212, 2.857], [7.718, 7.163, 2.307], [6.625, 10.715, 9.414], [6.299, 1.174, 6.695], [0.216, 4.918, 3.302], [4.662, 0.498, 4.654], [3.403, 5.805, 1.156], [7.971, 1.305, 10.153], [2.339, 0.828, 9.421], [9.019, 3.9, 2.749], [2.518, 3.859, 3.599], [11.263, 0.01, 4.259], [5.158, 4.701, 2.796], [8.792, 2.285, 4.774], [3.594, 7.708, 7.569], [5.55, 9.93, 6.218], [9.59, 9.919, 8.33], [4.987, 7.369, 5.503], [10.583, 5.009, 8.846], [3.392, 1.605, 2.558], [10.126, 7.122, 6.566], [5.956, 5.614, 0.395], [10.02, 8.109, 10.671], [10.998, 0.777, 8.931], [0.144, 2.186, 5.281], [8.721, 10.26, 0.484], [6.901, 8.425, 4.4], [7.071, 7.94, 7.032], [3.001, 10.382, 3.04], [0.006, 10.314, 0.498], [6.061, 5.677, 9.049], [2.844, 5.918, 5.585], [6.628, 9.559, 2.193], [6.237, 3.678, 7.764], [4.933, 3.504, 4.854], [7.251, 11.204, 4.637], [6.658, 2.935, 3.301], [0.592, 4.908, 6.62], [1.981, 3.193, 1.071], [1.375, 4.74, 10.759], [3.013, 6.52, 9.818], [9.855, 3.236, 7.048], [4.588, 5.254, 7.25], [5.78, 1.57, 9.205], [2.144, 1.06, 4.768], [1.849, 9.472, 4.898], [1.111, 7.146, 7.962], [0.576, 7.106, 5.128], [3.992, 2.092, 7.448], [6.765, 7.803, 10.335], [10.858, 3.875, 0.845], [8.37, 5.811, 10.336], [9.631, 0.677, 6.624], [0.534, 2.433, 10.605]], "Si": [[5.966, 0.104, 5.528], [10.387, 4.556, 2.268], [8.218, 2.602, 3.291], [6.819, 6.181, 10.409], [6.162, 8.437, 5.854], [5.56, 2.209, 7.706], [9.919, 2.102, 5.898], [2.319, 6.004, 11.197], [0.408, 10.098, 5.308], [10.459, 11.076, 7.721], [2.142, 2.686, 2.566], [6.509, 8.11, 2.853], [1.052, 1.713, 9.235], [0.389, 6.519, 6.655], [4.004, 6.567, 6.475], [9.295, 7.212, 2.597], [4.994, 5.801, 1.664], [3.343, 0.546, 3.772], [11.091, 3.995, 7.754], [2.472, 7.637, 8.738], [10.027, 9.285, 0.477]], "Y": [[1.967, 6.054, 3.57], [6.462, 9.663, 0.016], [10.53, 5.94, 10.762]]}}, "structure_relaxed_by_dft": {"cubic_cell_side_angstrom": 11.28, "positions_angstrom": {"B": [[0.737, 1.309, 4.302], [6.886, 0.753, 9.538], [0.938, 3.528, 0.207], [5.568, 3.688, 3.728], [10.418, 7.631, 5.141], [5.663, 4.89, 8.052], [2.363, 9.295, 3.637]], "La": [[2.873, 3.404, 5.922], [4.071, 10.809, 8.838], [8.687, 7.888, 8.504], [8.812, 10.536, 3.363], [9.747, 1.195, 0.104], [2.246, 9.433, 0.544]], "O": [[2.314, 9.073, 9.425], [0.489, 10.526, 6.871], [1.258, 7.121, 0.402], [9.58, 7.065, 4.146], [5.182, 7.277, 2.377], [8.654, 1.367, 2.303], [9.969, 8.606, 2.026], [10.419, 9.088, 5.04], [0.778, 1.884, 2.98], [1.02, 2.919, 8.113], [4.306, 10.081, 11.015], [9.886, 6.027, 1.666], [2.222, 8.213, 2.863], [7.723, 7.204, 2.283], [6.61, 10.697, 9.393], [6.299, 1.181, 6.69], [0.231, 4.931, 3.277], [4.692, 0.5, 4.637], [3.412, 5.792, 1.15], [7.99, 1.292, 10.081], [2.342, 0.838, 9.426], [9.023, 3.904, 2.778], [2.532, 3.874, 3.607], [0.001, 0.008, 4.262], [5.168, 4.688, 2.805], [8.801, 2.271, 4.782], [3.602, 7.726, 7.579], [5.552, 9.936, 6.212], [9.591, 9.9, 8.345], [4.97, 7.39, 5.487], [10.592, 5.026, 8.846], [3.398, 1.616, 2.56], [10.13, 7.128, 6.565], [5.963, 5.601, 0.404], [10.021, 8.111, 10.672], [11.0, 0.766, 8.942], [0.152, 2.177, 5.309], [8.719, 10.265, 0.502], [6.905, 8.429, 4.394], [7.065, 7.932, 7.026], [3.017, 10.389, 3.055], [0.005, 10.33, 0.484], [6.061, 5.68, 9.062], [2.823, 5.94, 5.604], [6.587, 9.58, 2.192], [6.222, 3.678, 7.775], [4.937, 3.505, 4.875], [7.282, 11.204, 4.651], [6.664, 2.918, 3.315], [0.586, 4.908, 6.609], [1.97, 3.191, 1.077], [1.369, 4.741, 10.77], [3.005, 6.526, 9.821], [9.848, 3.241, 7.055], [4.602, 5.278, 7.242], [5.771, 1.551, 9.188], [2.164, 1.063, 4.782], [1.855, 9.469, 4.91], [1.118, 7.146, 7.953], [0.57, 7.107, 5.109], [3.98, 2.087, 7.444], [6.763, 7.806, 10.357], [10.844, 3.862, 0.845], [8.372, 5.808, 10.34], [9.631, 0.672, 6.645], [0.526, 2.426, 10.613]], "Si": [[5.984, 0.107, 5.526], [10.384, 4.553, 2.269], [8.227, 2.592, 3.299], [6.819, 6.18, 10.422], [6.16, 8.441, 5.847], [5.55, 2.21, 7.699], [9.92, 2.095, 5.914], [2.318, 6.004, 11.203], [0.411, 10.092, 5.31], [10.458, 11.061, 7.734], [2.15, 2.702, 2.575], [6.5, 8.126, 2.847], [1.046, 1.712, 9.24], [0.396, 6.524, 6.641], [4.001, 6.585, 6.475], [9.3, 7.218, 2.588], [4.999, 5.786, 1.673], [3.361, 0.555, 3.776], [11.088, 4.005, 7.752], [2.468, 7.645, 8.739], [10.03, 9.292, 0.473]], "Y": [[1.979, 6.067, 3.563], [6.451, 9.678, 0.016], [10.525, 5.943, 10.768]]}}, "run_times": ["melt and quench on the learned potential PET-MAD-S 1.6 (with VASP's single points, to correct its pressure), 6 runs (100 to 103 atoms): 6,202 to 6,878 s each on 4 vCPUs (AMD EPYC).", "r²SCAN+rVV10 relaxation in VASP, 6 runs (100 to 103 atoms): 503 to 4,855 s each on 16 vCPUs (AMD EPYC, Intel Xeon).", "r²SCAN response to a field in VASP, 4 runs (100 atoms): 1,839 to 2,749 s each on 16 vCPUs (AMD EPYC, Intel Xeon).", "r²SCAN+rVV10 force constants in VASP, 4 runs (100 atoms): 648 to 889 s each on 16 vCPUs (AMD EPYC, Intel Xeon).", "r²SCAN+rVV10 elastic constants in VASP, 6 runs (100 to 103 atoms): 1,051 to 1,396 s each on 16 vCPUs (AMD EPYC).", "HSE06 levels in VASP, 4 runs (100 atoms): 211 to 278 s each on 16 vCPUs (AMD EPYC).", "r²SCAN optical spectrum in VASP, 4 runs (100 atoms): 696 to 1,538 s each on 16 vCPUs (AMD EPYC).", "r²SCAN response to a field in VASP (again, by damped steps, as the Born charges had missed their sum rule), 2 runs (100 atoms): 1,591 to 5,753 s each on 16 vCPUs (AMD EPYC, Intel Xeon)."]}